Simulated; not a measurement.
{"property": "formation energy and charge levels of a defect in a 2D semiconductor or insulator", "host": "monolayer WS₂ (2H)", "formula": "WS2", "defect": "an adatom of C", "symbol": "C_ad", "series": ["Adatoms on monolayer WS₂, with what is put in changing", "Monolayers with C as an adatom, with the host changing", "C_ad in monolayer WS₂, with the biaxial strain changing"], "method": "Plane-wave PAW DFT in our DFT code, on a free-standing monolayer that repeats only in its plane, with no symmetry and no vibrations. r²SCAN+rVV10 made 122 rough relaxations in a cell of 48 sites at one k-point, from different sites, remade bonds, random moves and net spins, and from the lowest neutral shapes among 120 relaxations in the learned potential PET-MAD and in another. r²SCAN+rVV10 relaxed the lowest few at each charge in the main cell of 108 sites at Γ, and HSE06, which has no dispersion here, relaxed the lowest few of those, and each charge's shape at the next. r²SCAN+rVV10 also tried HSE06's lowest. rev-vdW-DF2 relaxed only r²SCAN+rVV10's lowest, or failing that HSE06's. Each of these three functionals has its own lattice, which is held. Forces were brought under 0.025 eV/Å. The charges from −2 to +2 were tried. The screened hybrid is a single point on HSE06's structure. It is r²SCAN with a share of exact exchange that follows the sheet's calculated screening, from 7% at short range to 100% at long range. Spin–orbit coupling is only in the values that name it, which are single points with any moment along the normal. Each listed charge's lowest state in the main cell was tested by our DFT code's search for lower electronic states. A charged cell is corrected to a lone defect by our own form of the dielectric-slab correction (after Komsa and others, Phys. Rev. X 4, 031044), with r²SCAN+rVV10's static polarisabilities and the far atoms' potentials.", "lab_check_and_known_error": "This kind missed its lab check for levels, sites and ionisation energies, and passed it for the type of doping. The levels were measured by tunnelling in Mo and W dichalcogenides on substrates, while these sheets are free, and are themselves uncertain by 0.1 to 0.35 eV. With spin–orbit shifts added, HSE06's one-electron levels missed 21 measured depths by 0.30 eV on average (14% of the gap, against a mark of 10%), mostly by being shallower, and ordered 87% of clearly different pairs rightly. Its charge transition levels missed 12 by 0.29 eV (15%), the screened hybrid's by 0.27 (14%), and both ordered only 55% rightly. HSE06 had the measured type of doping in 24 of 26 cases, and the site, shape or spin in 10 of 14, some of them measured on thicker crystals, and two hosts' ionisation energies missed by 3% on average. Before doubtful measurements were set aside those were 25 of 29, 10 of 15 and, for three hosts, 6%. No formation energy was checked against a measurement. In r²SCAN+rVV10, and mostly in Mo and W dichalcogenides, a cell about twice as large moved formation energies and levels by 0.02 eV on average (under 1% of the mean energy or gap), though a shallow carrier's can move by 0.2. In that functional VASP repeated 49 formation energies to 0.02 eV on average (0.7% of their mean size), and 99 levels to under 0.01 eV (0.3% of the gap). In 59 cases from across this kind, a search with three times the starts found an HSE06 state that was over 0.1 eV lower (4% of a typical gap) at 10 of 195 charges, by up to 0.85 eV, though at none in a Mo or W dichalcogenide.", "definitions": "A defect counts as named while its guests stay near their sites and no other atom leaves its own by most of a bond. Other defects of the same atoms, such as swaps, weren't searched in full. Charge transition levels are thermodynamic, between the lowest shapes and spins found at each charge, and include the weakly screened energy of charging a sheet in vacuum. Of the band gaps, only the screened hybrid's and G₀W₀'s have that energy too, so a level just beyond another method's edge (a negative depth) can be inside a free sheet's gap. The screened hybrid's depths can be a few tenths of an eV too large, as its gap is mostly wider than G₀W₀'s and lacks spin–orbit coupling. A substrate or a dielectric would narrow the gap, and make donors and acceptors shallower. A carrier spreads over the cell if its mean weight on the outer half of the atoms is over 60% of that on all. A charge that is only such a carrier isn't counted, and a method that doesn't hold a charge has no value for its levels. A defect that is positive at mid-gap acts as a donor, and one that is negative as an acceptor, while a neutral one may still be a deep trap. There two charges are given where a level lies within 0.1 eV, and a neutral defect's spread carrier counts as given up. The screening length is 2π times the in-plane polarisability. One-electron levels are Kohn–Sham eigenvalues above that method's valence band, aligned by the far atoms with no charge correction. They're among the ten bands on either side of the last filled one, less those that spread over the cell. Without spin or spin–orbit coupling each holds two electrons. HSE06's solid reservoirs have r²SCAN+rVV10's cells, which are scaled to its own minimum unless they hold layers, chains or molecules. In a limit that is rich in one of the host's elements, the monolayer sets the other's, and no further compound is considered. A method in which the monolayer is unstable against its elements has no such limits. Heights count from the bent sheet, and nearest atoms are in Å from the defect's middle, with z along the normal. Moments are Hirshfeld's. A small v is a vacancy.", "notes": ["In HSE06 and r²SCAN+rVV10 neutral C_ad is metastable, since the same atoms are lower as another defect, which is described at the end. No barrier between them was calculated, and no other neutral value is of that form.", "C_ad(0) is counted, in r²SCAN+rVV10 and the runs that start from it, with a net spin of 2 μB and another shape. There: One C lies 1.69 Å beyond the sheet's outer plane of atoms, in line with a site of S along the normal, with 1 S at 1.71 Å.", "C_ad(0) has another spin within 0.05 eV in HSE06, so its spin is undecided.", "In HSE06 the level to the charge -2 lies well inside the conduction band, and isn't listed."], "host_values": {"lattice_constants_Å": {"HSE06": [3.159], "r²SCAN+rVV10": [3.17], "rev-vdW-DF2": [3.173]}, "bonds_in_HSE06_Å": {"W–S": [2.4]}, "band_gap_eV": {"HSE06": 2.36, "screened hybrid": 2.93, "r²SCAN+rVV10": 1.97, "rev-vdW-DF2": 1.86, "r²SCAN+rVV10 with spin–orbit coupling": 1.71, "G₀W₀ from r²SCAN, on HSE06's structure": 2.7}, "valence_band_from_the_vacuum_eV": {"HSE06": -6.11, "screened hybrid": -6.43, "r²SCAN+rVV10": -5.95, "rev-vdW-DF2": -5.93, "r²SCAN+rVV10 with spin–orbit coupling": -5.72}, "static_screening_length_in_r²SCAN+rVV10_Å": 37.7, "formation_energy_eV_per_formula_unit": {"HSE06": -2.74, "r²SCAN+rVV10": -2.55, "rev-vdW-DF2": -2.49}}, "formation_energy_when_neutral_eV": {"caution": "Some of these results are doubtful; see the notes after them.", "from graphite": {"HSE06": 6.17, "r²SCAN+rVV10": 5.95, "rev-vdW-DF2": 5.97}, "notes_on_the_results": {"caution": ["At the charge 0, r²SCAN+rVV10 has another shape or spin than HSE06, and rev-vdW-DF2 starts from that. At the charge 0 the same atoms were 2.7 eV lower as another defect, in HSE06, which isn't counted."]}}, "energy_released_as_the_free_neutral_atom_joins_the_sheet_eV": {"HSE06": 1.52, "r²SCAN+rVV10": 1.76, "rev-vdW-DF2": 1.85}, "charge_with_the_Fermi_level_at_mid_gap": {"HSE06": "0", "screened hybrid": "0", "r²SCAN+rVV10": "0", "rev-vdW-DF2": "+1 or 0"}, "charges_stable_within_the_gap": {"HSE06": [1, 0], "screened hybrid": [1, 0, -1]}, "charge_transition_levels": [{"transition": "(+2/+1)", "caution": "Some of these results are doubtful; see the notes after them.", "from_the_vacuum_eV": {"HSE06": -6.51, "screened hybrid": -6.56, "r²SCAN+rVV10": -6.61, "rev-vdW-DF2": -6.6, "r²SCAN+rVV10 with spin–orbit coupling": -6.58}, "above_the_valence_band_eV": {"HSE06": -0.4, "screened hybrid": -0.13, "r²SCAN+rVV10": -0.66, "rev-vdW-DF2": -0.67, "r²SCAN+rVV10 with spin–orbit coupling": -0.86}, "below_the_conduction_band_eV": {"HSE06": 2.76, "screened hybrid": 3.05, "r²SCAN+rVV10": 2.63, "rev-vdW-DF2": 2.54, "r²SCAN+rVV10 with spin–orbit coupling": 2.57}, "notes_on_the_results": {"caution": ["At the charge +2 the same atoms were 0.7 eV lower as another defect, in HSE06, which isn't counted. At the charge +1 the same atoms were 1.6 eV lower as another defect, in r²SCAN+rVV10's rough search, which isn't counted."]}}, {"transition": "(+1/0)", "caution": "Some of these results are doubtful; see the notes after them.", "from_the_vacuum_eV": {"HSE06": -5.09, "screened hybrid": -5.08, "r²SCAN+rVV10": -5.15, "rev-vdW-DF2": -5.02, "r²SCAN+rVV10 with spin–orbit coupling": -5.14}, "above_the_valence_band_eV": {"HSE06": 1.02, "screened hybrid": 1.35, "r²SCAN+rVV10": 0.8, "rev-vdW-DF2": 0.91, "r²SCAN+rVV10 with spin–orbit coupling": 0.59}, "below_the_conduction_band_eV": {"HSE06": 1.34, "screened hybrid": 1.58, "r²SCAN+rVV10": 1.17, "rev-vdW-DF2": 0.96, "r²SCAN+rVV10 with spin–orbit coupling": 1.12}, "notes_on_the_results": {"caution": ["At the charge 0, r²SCAN+rVV10 has another shape or spin than HSE06, and rev-vdW-DF2 starts from that. At the charge +1 the same atoms were 1.6 eV lower as another defect, in r²SCAN+rVV10's rough search, which isn't counted. At the charge 0 the same atoms were 2.7 eV lower as another defect, in HSE06, which isn't counted."]}}, {"transition": "(0/-1)", "caution": "Some of these results are doubtful; see the notes after them.", "from_the_vacuum_eV": {"HSE06": -3.57, "screened hybrid": -3.82, "r²SCAN+rVV10": -3.78, "rev-vdW-DF2": -4.02, "r²SCAN+rVV10 with spin–orbit coupling": -3.8}, "above_the_valence_band_eV": {"HSE06": 2.54, "screened hybrid": 2.61, "r²SCAN+rVV10": 2.17, "rev-vdW-DF2": 1.91, "r²SCAN+rVV10 with spin–orbit coupling": 1.92}, "below_the_conduction_band_eV": {"HSE06": -0.18, "screened hybrid": 0.32, "r²SCAN+rVV10": -0.2, "rev-vdW-DF2": -0.04, "r²SCAN+rVV10 with spin–orbit coupling": -0.21}, "notes_on_the_results": {"caution": ["At the charge 0, r²SCAN+rVV10 has another shape or spin than HSE06, and rev-vdW-DF2 starts from that. At the charge 0 the same atoms were 2.7 eV lower as another defect, in HSE06, which isn't counted. At the charge -1 the same atoms were 4.0 eV lower as another defect, in HSE06, which isn't counted."]}}], "agreement_of_the_methods": "HSE06, r²SCAN+rVV10 and rev-vdW-DF2 agree on the sign of the formation energy from the elements, and span 0.22 eV, or 4% of the largest. HSE06, screened hybrid, r²SCAN+rVV10 and rev-vdW-DF2 agree on its charge at mid-gap, though a level lies close to there. From the vacuum, the 4 functionals' (+2/+1) levels span 0.10 eV, or 4% of HSE06's gap. From the vacuum, the 4 functionals' (+1/0) levels span 0.13 eV, or 6% of HSE06's gap. From the vacuum, the 4 functionals' (0/-1) levels span 0.45 eV, or 19% of HSE06's gap.", "states": [{"charge": 2, "method": "HSE06", "net_spin_μB": 0, "structure": "One C lies 0.31 Å beyond the sheet's outer plane of atoms, in line with a site of W along the normal, with 3 S at 1.81 Å and 1 W at 2.06 Å.", "Bader_charges_e": ["C -0.58"], "one_electron_levels_in_the_gap_eV": {"HSE06": ["1.48 (×2): empty, 58% on W, 37% on S, 5% on C", "2.17 (×2): empty, 53% on W, 44% on S"], "r²SCAN+rVV10 with spin–orbit coupling": ["0.87 (×4): empty", "1.47 (×2): empty", "1.52 (×4): empty"]}, "charge_correction_eV": 3.16, "nearest_atoms": ["C 0.00 0.00 1.86", "S 0.00 1.80 1.68", "S 1.56 -0.90 1.68", "S -1.56 -0.90 1.68", "W 0.00 0.00 -0.20", "W 3.13 0.03 -0.01", "W 1.60 2.70 -0.01", "W -1.60 2.70 -0.01", "W 1.54 -2.73 -0.01", "W -3.13 0.03 -0.01", "W -1.54 -2.73 -0.01", "S 3.18 1.84 1.56", "S -3.18 1.84 1.56", "S 0.00 -3.68 1.56"]}, {"charge": 1, "method": "HSE06", "net_spin_μB": 1, "structure": "One C lies 1.46 Å from the sheet's middle plane, with 1 S at 1.61 Å and 2 W at 1.98 and 2.40 Å. Of the host's atoms, these have drawn apart: S–W from 2.40 to 3.35 Å.", "largest_moments_μB": ["C 0.50", "S 0.10", "W 0.08", "S 0.07"], "Bader_charges_e": ["C -0.97"], "one_electron_levels_in_the_gap_eV": {"HSE06": ["0.13: up, filled, 38% on W, 35% on S, 28% on C", "1.73: up, empty, 46% on S, 39% on W, 15% on C", "1.84: down, empty, 46% on S, 41% on W, 14% on C", "2.05: down, empty, 35% on S, 33% on W, 32% on C"], "r²SCAN+rVV10 with spin–orbit coupling": ["0.06: filled", "1.05: empty", "1.15: empty", "1.42: empty", "1.56 (×2): empty"]}, "charge_correction_eV": 0.81, "nearest_atoms": ["C 0.00 0.00 1.56", "S 0.59 1.39 2.13", "W 0.38 -1.23 0.05", "W -1.14 1.66 0.25", "S -1.24 -2.18 1.60", "S -2.79 0.68 1.69", "S 2.00 -2.09 1.60", "W 2.04 1.72 0.18", "S 0.44 0.75 -1.32", "W -2.77 -1.14 0.08", "S 3.63 0.72 1.66"], "next_states_found": [{"higher_by_eV": {"HSE06": 0.31}, "net_spin_μB": 1, "structure": "One C lies 0.06 Å beyond the sheet's outer plane of atoms, in line with a site of W along the normal, with 3 S at 1.79 (×2) and 1.82 Å and 1 W at 2.03 Å. Of the host's atoms, these have drawn apart: S–W from 2.40 to 2.87 Å."}]}, {"charge": 0, "method": "HSE06", "net_spin_μB": 0, "structure": "One C lies 0.18 Å beyond the sheet's outer plane of atoms, with 1 S at 1.63 Å and 2 W at 2.11 and 2.54 Å. Of the host's atoms, these have drawn apart: S–W from 2.40 to 3.19 Å.", "Bader_charges_e": ["C -0.76"], "one_electron_levels_in_the_gap_eV": {"HSE06": ["0.70: filled, 43% on C, 29% on S, 28% on W", "2.26: empty, 60% on W, 32% on S, 8% on C"], "r²SCAN+rVV10 with spin–orbit coupling": ["0.01: filled", "0.10: filled", "1.62: empty"]}, "nearest_atoms": ["C 0.00 0.00 1.83", "S 0.83 1.39 2.05", "W 0.50 -1.13 0.12", "S -1.08 -2.14 1.59", "W -0.96 1.71 0.22", "S -2.59 0.73 1.68", "S 2.14 -2.00 1.64", "S 0.61 0.79 -1.31", "W -2.59 -1.09 0.07", "W 2.24 1.79 0.12"], "next_states_found": [{"higher_by_eV": {"HSE06": 0.03}, "net_spin_μB": 2, "structure": "One C lies 1.69 Å beyond the sheet's outer plane of atoms, in line with a site of S along the normal, with 1 S at 1.71 Å."}]}, {"charge": -1, "method": "HSE06", "net_spin_μB": 1, "structure": "One C lies 1.68 Å beyond the sheet's outer plane of atoms, in line with a site of S along the normal, with 1 S at 1.62 Å.", "largest_moments_μB": ["C 0.62", "W 0.19", "S 0.11", "W 0.08"], "Bader_charges_e": ["C -0.36"], "one_electron_levels_in_the_gap_eV": {"HSE06": ["0.86: up, filled, 47% on C, 29% on W, 24% on S", "1.34: up, filled, 43% on C, 32% on W, 25% on S", "1.70: down, filled, 37% on W, 35% on C, 28% on S"], "r²SCAN+rVV10 with spin–orbit coupling": ["0.63: filled", "1.08: filled", "1.38: filled"]}, "charge_correction_eV": 0.91, "nearest_atoms": ["C 0.00 0.00 3.23", "S 0.10 -0.03 1.62", "S -3.04 -0.03 1.56", "S -1.45 2.71 1.56", "S -1.45 -2.75 1.56", "S 1.70 2.69 1.55", "S 1.69 -2.75 1.55", "W -1.48 0.89 0.00", "S 3.26 -0.01 1.54"], "next_states_found": [{"higher_by_eV": {"HSE06": 0.09}, "net_spin_μB": 1, "structure": "One C lies 0.44 Å beyond the sheet's outer plane of atoms, bridging two atoms, with 2 S at 1.69 and 1.75 Å and 1 W at 2.18 Å. Of the host's atoms, these have drawn apart: S–W from 2.40 to 2.90 Å and S–W from 2.40 to 3.11 Å."}, {"higher_by_eV": {"HSE06": 0.09}, "net_spin_μB": 1, "structure": "One C lies 0.52 Å beyond the sheet's outer plane of atoms, with 1 S at 1.66 Å and 1 W at 2.24 Å. Of the host's atoms, these have drawn apart: S–W from 2.40 to 3.13 Å."}]}], "lowest_neutral_shapes_of_the_search": [{"method": "r²SCAN+rVV10, roughly, in the small cell", "above_the_lowest_eV": 0.0, "net_spin_μB": 2, "structure": "One C lies 1.69 Å beyond the sheet's outer plane of atoms, in line with a site of S along the normal, with 1 S at 1.71 Å."}, {"method": "r²SCAN+rVV10, roughly, in the small cell", "above_the_lowest_eV": 0.06, "net_spin_μB": 0, "structure": "One C lies 0.15 Å beyond the sheet's outer plane of atoms, with 1 S at 1.63 Å and 2 W at 2.11 and 2.51 Å. Of the host's atoms, these have drawn apart: S–W from 2.41 to 3.20 Å."}, {"method": "r²SCAN+rVV10, roughly, in the small cell", "above_the_lowest_eV": 0.33, "net_spin_μB": 0, "structure": "One C lies 0.42 Å beyond the sheet's outer plane of atoms, with 1 S at 1.67 Å and 1 W at 2.18 Å. Of the host's atoms, these have drawn apart: S–W from 2.41 to 3.21 Å."}, {"method": "r²SCAN+rVV10, roughly, in the small cell", "above_the_lowest_eV": 0.4, "net_spin_μB": 2, "structure": "One C lies 0.22 Å beyond the sheet's outer plane of atoms, with 1 S at 1.63 Å and 1 W at 2.03 Å. Of the host's atoms, these have drawn apart: S–W from 2.41 to 3.29 Å."}], "the_same_neutral_atoms_as_another_defect": {"lower_by_eV": {"HSE06": 2.68, "r²SCAN+rVV10": 2.57}, "method": "HSE06", "net_spin_μB": 0, "structure": "One S lies 1.00 Å outwards and 0.63 Å sideways from a site of S, with 1 C at 1.66 Å and 1 W at 2.68 Å. From it, that site's other neighbours are 2 W at 3.43 Å. One C lies 0.42 Å inwards and 0.21 Å sideways from a site of S, with 1 S at 1.66 Å and 3 W at 2.10 (×2) and 2.22 Å."}, "run_times": ["r²SCAN+rVV10 single point in our DFT code (48 atoms): 13 s on 4 vCPUs (AMD EPYC).", "r²SCAN+rVV10 rough relaxations of the search, up to eight in turn, in our DFT code, 20 runs (49 atoms): 65 to 1,295 s each on 4 vCPUs (AMD EPYC, Intel Xeon).", "relaxations with a learned potential, and not DFT (49 atoms): 13 s on one shared H100.", "relaxations with the learned potential PET-MAD, and not DFT (49 atoms): 81 s on 16 vCPUs (Intel Xeon).", "r²SCAN+rVV10 single point in our DFT code, 7 runs (108 to 109 atoms): 21 to 97 s each on 16 vCPUs (AMD EPYC, Intel Xeon).", "r²SCAN+rVV10 relaxation in our DFT code, 15 runs (109 atoms): 43 to 278 s each on 16 vCPUs (AMD EPYC, Intel Xeon).", "HSE06 single point in our DFT code (108 atoms): 15 s on one H200.", "HSE06 relaxation in our DFT code, 10 runs (109 atoms): 14 to 37 s each on one H200.", "HSE06 relaxation in our DFT code, 5 runs (109 atoms): 15 to 36 s each on one H100.", "r²SCAN+rVV10 search for a lower electronic state in our DFT code, 8 runs (109 atoms): 133 to 606 s each on 16 vCPUs (AMD EPYC, Intel Xeon).", "HSE06 search for a lower electronic state in our DFT code, 5 runs (109 atoms): 24 to 39 s each on one H200.", "screened hybrid single point in our DFT code (108 atoms): 20 s on one H200.", "screened hybrid single point with a search for a lower electronic state in our DFT code, 4 runs (109 atoms): 31 to 78 s each on one H200.", "rev-vdW-DF2 single point in our DFT code (108 atoms): 19 s on 16 vCPUs (AMD EPYC).", "rev-vdW-DF2 relaxation with a search for a lower electronic state in our DFT code, 5 runs (109 atoms): 58 to 223 s each on 16 vCPUs (AMD EPYC, Intel Xeon).", "r²SCAN+rVV10 spin–orbit single point in our DFT code (108 atoms): 9 s on one H200.", "r²SCAN+rVV10 spin–orbit single point with a search for a lower electronic state in our DFT code, 4 runs (109 atoms): 16 to 26 s each on one H200.", "HSE06 search for a lower electronic state in our DFT code, 2 runs (109 atoms): 28 to 46 s each on one H100.", "HSE06 search for a lower electronic state in our DFT code (109 atoms): 642 s on 32 vCPUs (AMD EPYC).", "screened hybrid single point with a search for a lower electronic state in our DFT code (109 atoms): 653 s on 32 vCPUs (Intel Xeon).", "r²SCAN+rVV10 spin–orbit single point with a search for a lower electronic state in our DFT code (109 atoms): 521 s on 32 vCPUs (Intel Xeon)."]}